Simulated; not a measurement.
{"reaction": "[GaI3]2 → 2 GaI3", "what": "Splitting the dimer of gallium triiodide, in the gas", "about": "Each species is calculated as one uncharged molecule in vacuum, in its lowest form found, whatever its form in a real solid, liquid or vapour. Molecules are chosen to fill series, and some have never been made.", "series": ["Splitting the dimer of MI3, in the gas", "Splitting the dimer of GaZ3, in the gas"], "method": {"program": "The DFT code, in Gaussian basis sets, with all electrons and scalar relativity (X2C).", "structures": "Shapes, conformers and spins were searched with the learned potential OrbMol-v2. The lowest few of each spin were then relaxed in PBE0-D3(BJ), which also gave the harmonic vibrations. That used x2c-TZVPPall on C and H, and the energies' basis on other atoms.", "energies": "Single points on those structures, each with a search for lower electronic states, in x2c-TZVPPall (quadruple zeta from K on) with added diffuse functions, and with no counterpoise correction. Open shells are unrestricted, and so is a singlet where that lowers it. Each species has the spin that is lowest in ωB97M-V, which is the main method. ωB97M(2) is a double hybrid.", "CCSD(T)": "On restricted Hartree–Fock orbitals, in x2c-TZVPPall, plus MP2's change on going to x2c-QZVPPall with added diffuse functions. Hf to Hg instead have cc-pwCVTZ-PP and cc-pwCVQZ-PP, with core potentials. The valence is correlated, with any shells just under it, and the rest is frozen. It isn't extrapolated to a complete basis.", "thermal_terms": "An ideal gas at 1 bar, of rigid rotors with PBE0-D3(BJ)'s unscaled harmonic vibrations. The entropy of modes under about 100 cm⁻¹ is damped by Grimme's formula. Only one conformer counts, so entropies and free energies of floppy molecules are rough. All the methods share these terms, and the spin–orbit shift.", "charges_and_bond_orders": "Intrinsic charges and spin populations come from the DFT code's own form of intrinsic atomic orbitals, and bond orders are Wiberg–Mayer indices in similar orbitals.", "spin_orbit_coupling": "Its shift is that of self-consistent two-component PBE0, in a triple-zeta basis with spin–orbit core potentials on heavy atoms. A light degenerate radical has its first-order lowering instead, and a free F, Cl or Br atom has its hydride's shift plus that lowering (an atom's from the DFT code's built-in PBE atom)."}, "check_against_measurements": "On 20 measured enthalpies of splitting dimers (halides of Li, Na, K, Al, Ga, In, Sn and Fe, and Al2Me6), ωB97M-V is off by a mean of 5 kJ/mol (3.1%), and passes the marks that were set beforehand. Its changes between like molecules are 14% off, and 28 of the 28 clear ones have the right sign. The other methods' mean errors are PBE0-D3(BJ) 3.7%, r²SCAN-D4 3.7%, ωB97M(2) 2.9%, CCSD(T) 1.5% on 12. CCSD(T)'s leaves out 2 cases with a free Cu atom or opposed spins, withheld by a rule made after this check showed that such values can be far off.", "check_of_the_search": "Of 139 random reactions that were searched again, with 2.5 times the effort and other random starts, 0 of 263 species and 2 of 32 saddles came out over 4 kJ/mol lower. The largest fall in a barrier was 41 kJ/mol (13%). The reaction enthalpies moved by a mean of 0.1 kJ/mol (0.04%). That leaves out 1 whose repeat hadn't ended.", "products_less_reactants": {"enthalpy_at_298_K_kJ_per_mol": {"ωB97M-V": 71.8, "PBE0-D3(BJ)": 81.9, "r²SCAN-D4": 68.4, "ωB97M(2)": 74.1, "CCSD(T)": 75.3}, "agreement": "The 5 values agree on its sign. They span 14 kJ/mol, or 19% of ωB97M-V's.", "its_parts_kJ_per_mol": {"ωB97M-V electronic energy": 77.7, "spin–orbit shift": -1.1, "PBE0-D3(BJ) zero-point energy": -1.4, "heating to 298 K": -3.4}, "PBE0-D3(BJ)_entropy_at_298_K_J_per_mol_K": 178, "ωB97M-V_Gibbs_energy_at_1_bar_kJ_per_mol": {"298 K": 19, "500 K": -21, "700 K": -61}, "D3(BJ)_dispersion's_part_of_PBE0's_value_kJ_per_mol": 31.9}, "ceilings_on_the_rate": {"method": "A rough ceiling, as no path was searched: the equilibrium constant, times the rate at which the two products would rejoin if every collision of hard spheres 5 Å across did so, and at most kT/h. A barrier to rejoining, a change of spin or the need to line up makes the real rate lower, perhaps by powers of ten. It's the forward rate alone, in the high-pressure limit, so a small molecule at a reactor's pressure can be far slower, and a surface far faster. The rates aren't checked against measurements, and an error of 10 kJ/mol changes one 8-fold at 300 °C. The methods share their entropies, whose error can be tenfold too, and isn't in the spread.", "200 °C": {"log10_of_the_rate_per_s": {"ωB97M-V": 10.8, "PBE0-D3(BJ)": 9.7, "r²SCAN-D4": 11.2, "ωB97M(2)": 10.6, "CCSD(T)": 10.5}, "spread_across_methods_in_powers_of_ten": 1.5, "in_ωB97M-V": {"set_by": "the products' parting", "ΔH_kJ_per_mol": 69, "log10_of_the_prefactor_of_exp(−ΔH/RT)_per_s": 18.4}}, "300 °C": {"log10_of_the_rate_per_s": {"ωB97M-V": 12.3, "PBE0-D3(BJ)": 11.4, "r²SCAN-D4": 12.6, "ωB97M(2)": 12.1, "CCSD(T)": 12.0}, "spread_across_methods_in_powers_of_ten": 1.2, "in_ωB97M-V": {"set_by": "the products' parting", "ΔH_kJ_per_mol": 67, "log10_of_the_prefactor_of_exp(−ΔH/RT)_per_s": 18.4}}, "400 °C": {"log10_of_the_rate_per_s": {"ωB97M-V": 13.1, "PBE0-D3(BJ)": 12.6, "r²SCAN-D4": 13.1, "ωB97M(2)": 13.1, "CCSD(T)": 13.1}, "spread_across_methods_in_powers_of_ten": 0.6, "at the cap that kT/h sets": ["ωB97M-V", "r²SCAN-D4", "ωB97M(2)"]}}, "species": [{"species": "[GaI3]2", "name": "gallium triiodide dimer", "formula": "Ga2I6", "spin": "singlet", "starts_relaxed": {"by the learned potential": 40, "by DFT, until clearly higher": 4}, "in_PBE0-D3(BJ)": {"bonds_to_the_centre": [{"ligand": "I", "count": 4, "distances_Å": {"Ga–I": 2.478}, "bond_order": 1.06, "relaxed_force_constant_N_per_m": 165, "ligand's_intrinsic_charge_e": -0.11}, {"ligand": "I", "count": 2, "binds": "bridging", "distances_Å": {"Ga–I": [2.681, 2.682]}, "sum_of_those_bonds'_orders": 1.29, "ligand's_intrinsic_charge_e": 0.04}], "angles_degrees": {"I–Ga–I": [94, 109, 110, 122]}, "distance_between_the_centres_Å": 3.548, "bond_order_between_the_centres": 0.04, "centre's_charge_e": {"intrinsic": 0.17, "Bader": 1.1}, "dipole_moment_D": 0.59, "highest_filled_level_eV": -7.71, "orbital_gap_eV": 4.5, "zero_point_energy_kJ_per_mol": 12.7, "entropy_at_298_K_J_per_mol_K": 573, "strongest_harmonic_infrared_bands_[cm⁻¹,km/mol]": [[133, 16], [194, 27], [213, 109], [234, 3], [286, 83]], "atoms_Å": "Ga 0.000 0.000 0.000; I 0.823 -1.636 -1.670; I 1.017 2.245 0.254; I -2.658 0.264 -0.239; Ga -2.593 -0.077 2.420; I -2.482 2.140 3.519; I -0.146 -1.173 2.407; I -4.262 -1.787 3.076"}}, {"species": "GaI3", "name": "gallium triiodide", "formula": "GaI3", "spin": "singlet", "starts_relaxed": {"by the learned potential": 16, "by DFT, until clearly higher": 3}, "in_PBE0-D3(BJ)": {"bonds_to_the_centre": [{"ligand": "I", "count": 3, "distances_Å": {"Ga–I": 2.462}, "bond_order": 1.11, "relaxed_force_constant_N_per_m": 173, "ligand's_intrinsic_charge_e": -0.09}], "angles_degrees": {"I–Ga–I": [120]}, "centre's_charge_e": {"intrinsic": 0.28, "Bader": 1.08}, "dipole_moment_D": 0.0, "highest_filled_level_eV": -7.79, "orbital_gap_eV": 5.17, "zero_point_energy_kJ_per_mol": 5.7, "entropy_at_298_K_J_per_mol_K": 375, "strongest_harmonic_infrared_bands_[cm⁻¹,km/mol]": [[287, 110]], "atoms_Å": "Ga 0.000 0.000 0.000; I -2.342 -0.759 -0.041; I 1.279 -0.065 2.103; I 1.063 0.825 -2.063"}}], "notes_on_the_results": {"remarks": ["The dimer is bridged by 2 I."]}, "run_times": ["search over shapes, conformers and spins, with the learned potential OrbMol-v2, 2 runs (4 to 8 atoms): 14 to 48 s each on 4 vCPUs (AMD EPYC).", "PBE0-D3(BJ) relaxations and vibrations, in the DFT code (8 atoms): 1,139 s on 16 vCPUs (AMD EPYC).", "single points in four functionals, with PBE0's charges and bond orders, in the DFT code (8 atoms): 183 s on 16 vCPUs (AMD EPYC).", "PBE0-D3(BJ) relaxations and vibrations, in the DFT code (4 atoms): 324 s on 4 vCPUs (AMD EPYC).", "single points in four functionals, with PBE0's charges and bond orders, in the DFT code (4 atoms): 58 s on 4 vCPUs (AMD EPYC).", "PBE0 single points without and with spin–orbit coupling, in the DFT code (8 atoms): 37 s on 8 vCPUs (AMD EPYC).", "CCSD(T) in a triple-zeta basis, and MP2 in a quadruple-zeta one, in the DFT code (8 atoms): 25 s on one H200.", "PBE0 single points without and with spin–orbit coupling, in the DFT code (4 atoms): 7 s on 4 vCPUs (AMD EPYC).", "CCSD(T) in a triple-zeta basis, and MP2 in a quadruple-zeta one, in the DFT code (4 atoms): 27 s on 16 vCPUs (AMD EPYC)."]}